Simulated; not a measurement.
{"formula": "SrFeAl11", "space_group": "C2/m", "property": "altermagnetism and spin splitting", "method": {"name": "r²SCAN", "program": "dft", "known_error": "Its classing of a given order agreed with a second analysis for all 137 antiferromagnets in our tests, so it is as sure as the calculated order and structure."}, "notes": ["The remaining notes are on the crystal's structure and ground state.", "r²SCAN puts the magnetic metals Cr, Fe and Co too low in energy beside many of their compounds, so one that has been made can seem unstable, most of all where that element is among its competing phases.", "r²SCAN can give a metal moments that are too large, or that the real one lacks, and can choose the wrong order."], "values": {"is_altermagnet": false, "largest_spin_moment_within_a_sphere_μB": 1.96}, "structure": {"cell": {"a": 5.189, "b": 12.771, "c": 7.167, "beta": 110.03}, "sites": [["Sr", "2a", 0, 0, 0], ["Fe", "2d", 0, 0.5, 0.5], ["Al", "2c", 0, 0, 0.5], ["Al", "4e", 0.25, 0.25, 0], ["Al", "8j", 0.1082, 0.3894, 0.2367], ["Al", "8j", 0.1887, 0.1738, 0.3613]], "relaxed_in": "r²SCAN", "starting_structure": "a calculated one from the Alexandria database"}, "ground_state": {"method": "r²SCAN", "program": "dft", "energy_above_hull_meV_per_atom": 59, "magnetic_order": "antiferromagnetic"}, "notes_on_the_results": {"notes": ["In the calculated order, spins are parallel out to 5.19 Å, and opposed in all of the Fe–Fe pairs at 6.89 Å and in all at 7.17 Å. The real crystal's pattern can be another.", "It isn't an altermagnet, since a translation takes one spin's atoms to the other's, which makes the two spins' bands the same at every k-point. None of the orders that were searched is one."]}}